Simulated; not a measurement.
{"reaction": "Mg(OMe)2 + H2O → Mg(OH)(OMe) + MeOH", "what": "Exchange of OMe in dimethoxomagnesium with H2O, in the gas", "ligands": {"OMe": "methoxo", "OH": "hydroxo"}, "about": "Each species is calculated as one uncharged molecule in vacuum, in its lowest form found, whatever its form in a real solid, liquid or vapour. Molecules are chosen to fill series, and some have never been made.", "series": ["Exchange of OMe in M(OMe)2 with H2O, in the gas", "Exchange of X in MgX2 with H2O, in the gas"], "method": {"program": "The DFT code, in Gaussian basis sets, with all electrons and scalar relativity (X2C).", "structures": "Shapes, conformers and spins were searched with the learned potential OrbMol-v2. The lowest few of each spin were then relaxed in PBE0-D3(BJ), which also gave the harmonic vibrations. That used x2c-TZVPPall on C and H, and the energies' basis on other atoms.", "energies": "Single points on those structures, each with a search for lower electronic states, in x2c-TZVPPall (quadruple zeta from K on) with added diffuse functions, and with no counterpoise correction. Open shells are unrestricted, and so is a singlet where that lowers it. Each species has the spin that is lowest in ωB97M-V, which is the main method. ωB97M(2) is a double hybrid.", "CCSD(T)": "On restricted Hartree–Fock orbitals, in x2c-TZVPPall, plus MP2's change on going to x2c-QZVPPall with added diffuse functions. Hf to Hg instead have cc-pwCVTZ-PP and cc-pwCVQZ-PP, with core potentials. The valence is correlated, with any shells just under it, and the rest is frozen. It isn't extrapolated to a complete basis.", "thermal_terms": "An ideal gas at 1 bar, of rigid rotors with PBE0-D3(BJ)'s unscaled harmonic vibrations. The entropy of modes under about 100 cm⁻¹ is damped by Grimme's formula. Only one conformer counts, so entropies and free energies of floppy molecules are rough. All the methods share these terms, and the spin–orbit shift.", "charges_and_bond_orders": "Intrinsic charges and spin populations come from the DFT code's own form of intrinsic atomic orbitals, and bond orders are Wiberg–Mayer indices in similar orbitals.", "spin_orbit_coupling": "Only degenerate radicals' first-order lowering is counted, from their PBE0 orbitals, or for a free atom from the DFT code's built-in PBE atom."}, "check_against_measurements": "This reaction counts as unchecked, as the check had too few cases like it. On 30 measured exchange enthalpies (nearly all the mean, per ligand, of replacing all of a centre's halides, methyls or hydrides with HF or water), ωB97M-V is off by a mean of 5 kJ/mol (11%), and passes the marks that were set beforehand.", "check_of_the_search": "Of 139 random reactions that were searched again, with 2.5 times the effort and other random starts, 0 of 263 species and 2 of 32 saddles came out over 4 kJ/mol lower. The largest fall in a barrier was 41 kJ/mol (13%). The reaction enthalpies moved by a mean of 0.1 kJ/mol (0.04%). That leaves out 1 whose repeat hadn't ended.", "products_less_reactants": {"enthalpy_at_298_K_kJ_per_mol": {"ωB97M-V": -0.9, "PBE0-D3(BJ)": 0.9, "r²SCAN-D4": 0.4, "ωB97M(2)": -0.7, "CCSD(T)": 1.5}, "agreement": "The 5 values leave its sign open, as at least one is within 4 kJ/mol of zero. They span 2 kJ/mol.", "its_parts_kJ_per_mol": {"ωB97M-V electronic energy": -0.8, "spin–orbit shift": 0.0, "PBE0-D3(BJ) zero-point energy": 1.7, "heating to 298 K": -1.8}, "PBE0-D3(BJ)_entropy_at_298_K_J_per_mol_K": 32, "ωB97M-V_Gibbs_energy_at_1_bar_kJ_per_mol": {"298 K": -10, "500 K": -18, "700 K": -27}, "D3(BJ)_dispersion's_part_of_PBE0's_value_kJ_per_mol": 1.1}, "barrier": {"path": "One step, in the reactant's spin, in which one molecule of the co-reactant binds to the centre, and passes a hydrogen to the leaving ligand's donor atom. No other mechanism was searched, and one may be faster. Any complex of the two reactants isn't calculated here. Where a Lewis acid meets a base such as NH3 or H2O, the barrier from their complex can be higher by 100 kJ/mol or more.", "search": "It's the lowest found in 24 tries with the learned potential OrbMol-v2, refined in PBE0-D3(BJ). Only the potential's own saddle, which lies close by, was followed downhill to both sides.", "check_against_measurements": "This kind of step is unchecked, as the check had no such case. A check on 9 measured activation energies (of β-hydride elimination from alkyls of B, Al and Ga, and of the decay of SiH4, Si2H6 and GeH4) missed its marks, as only 5 gave a saddle in PBE0. With ωB97M-V added for such saddles, 9 of the same cases give one, and ωB97M-V is off by a mean of 10 kJ/mol (6.3%), and most on Si2H6, whose saddle lies under its products. Its changes between like molecules are 83% off, and too few are clear for a verdict.", "notes": ["The saddle lies below the separate reactants, which first bind to each other.", "In enthalpy the saddle lies below the separate products, so parting those takes more than this barrier."], "from_the_separate_reactants_to_the_saddle_without_tunnelling": {"enthalpy_at_298_K_kJ_per_mol": {"ωB97M-V": -79.5, "PBE0-D3(BJ)": -87.7, "r²SCAN-D4": -93.0, "ωB97M(2)": -79.0, "CCSD(T)": -79.6}, "agreement": "The 5 values agree on its sign. They span 14 kJ/mol, or 18% of ωB97M-V's.", "its_parts_kJ_per_mol": {"ωB97M-V electronic energy": -73.6, "spin–orbit shift": 0.0, "PBE0-D3(BJ) zero-point energy": -0.1, "heating to 298 K": -5.8}, "PBE0-D3(BJ)_entropy_at_298_K_J_per_mol_K": -132, "ωB97M-V_Gibbs_energy_at_1_bar_kJ_per_mol": {"298 K": -40, "500 K": -13, "700 K": 13}, "D3(BJ)_dispersion's_part_of_PBE0's_value_kJ_per_mol": -5.2}, "saddle_in_PBE0-D3(BJ)": {"imaginary_wavenumber_cm⁻¹": 791, "breaking": [{"bond": "O–H", "length_Å": 1.201, "order": 0.44}, {"bond": "Mg–O", "length_Å": 1.93, "order": 0.17}], "forming": [{"bond": "O–H", "length_Å": 1.225, "order": 0.41}, {"bond": "Mg–O", "length_Å": 1.96, "order": 0.17}], "moving_hydrogen's_intrinsic_charge_e": 0.36, "centre's_intrinsic_charge_e": 1.72, "atoms_Å": "Mg 0.000 0.000 0.000; C 2.938 -0.734 -0.817; O 1.651 -0.411 -0.468; H 3.000 -1.125 -1.844; H 3.610 0.135 -0.766; H 3.363 -1.505 -0.157; C -1.507 2.638 1.078; O -1.202 1.455 0.403; H -0.679 3.347 0.993; H -2.398 3.112 0.652; H -1.692 2.461 2.144; O -1.756 -0.769 0.407; H -1.860 0.425 0.487; H -2.428 -1.240 -0.078"}}, "rates": {"method": "Transition-state theory for this one path, with no tunnelling or recrossing, for a free precursor molecule in 100 Pa of the co-reactant. It's capped where the step or its reverse would outrun the collisions of hard spheres 5 Å across. Where the two bind by over about 90 kJ/mol, most of the precursor can be held as their complex, and reacts more slowly than this. It's the forward rate alone, in the high-pressure limit, so a small molecule at a reactor's pressure can be far slower, and a surface far faster. The rates aren't checked against measurements, and an error of 10 kJ/mol changes one 8-fold at 300 °C. The methods share their entropies, whose error can be tenfold too, and isn't in the spread.", "200 °C": "In every method it's at the cap that the reactants' meeting sets, 10^7.0 per s, so the energies don't limit it.", "300 °C": "In every method it's at the cap that the reactants' meeting sets, 10^7.0 per s, so the energies don't limit it.", "400 °C": "In every method it's at the cap that the reactants' meeting sets, 10^6.9 per s, so the energies don't limit it."}, "species": [{"species": "Mg(OMe)2", "name": "dimethoxomagnesium", "formula": "C2H6MgO2", "spin": "singlet", "starts_relaxed": {"by the learned potential": 32, "by DFT, until clearly higher": 1}, "in_PBE0-D3(BJ)": {"bonds_to_the_centre": [{"ligand": "OMe", "count": 2, "distances_Å": {"Mg–O": 1.756}, "bond_order": 0.3, "relaxed_force_constant_N_per_m": 367, "ligand's_intrinsic_charge_e": -0.88}], "angles_degrees": {"O–Mg–O": [180]}, "centre's_charge_e": {"intrinsic": 1.76, "Bader": 1.77}, "dipole_moment_D": 0.0, "highest_filled_level_eV": -7.08, "orbital_gap_eV": 5.99, "zero_point_energy_kJ_per_mol": 215.9, "entropy_at_298_K_J_per_mol_K": 360, "strongest_harmonic_infrared_bands_[cm⁻¹,km/mol]": [[163, 212], [759, 50], [1292, 806], [2966, 301], [3016, 272]], "atoms_Å": "Mg 0.000 0.000 0.000; C 2.349 -1.813 -1.004; O 1.318 -1.016 -0.562; H 2.229 -2.086 -2.061; H 3.322 -1.311 -0.909; H 2.413 -2.750 -0.434; C -2.350 1.814 0.997; O -1.318 1.016 0.560; H -2.094 2.881 0.938; H -3.260 1.667 0.399; H -2.614 1.603 2.043"}}, {"species": "H2O", "name": "water", "formula": "H2O", "smiles": "O", "spin": "singlet"}, {"species": "Mg(OH)(OMe)", "name": "hydroxo(methoxo)magnesium", "formula": "CH4MgO2", "spin": "singlet", "starts_relaxed": {"by the learned potential": 32, "by DFT, until clearly higher": 3}, "in_PBE0-D3(BJ)": {"bonds_to_the_centre": [{"ligand": "OH", "count": 1, "distances_Å": {"Mg–O": 1.774}, "bond_order": 0.33, "relaxed_force_constant_N_per_m": 203, "ligand's_intrinsic_charge_e": -0.87}, {"ligand": "OMe", "count": 1, "distances_Å": {"Mg–O": 1.757}, "bond_order": 0.3, "relaxed_force_constant_N_per_m": 367, "ligand's_intrinsic_charge_e": -0.88}], "angles_degrees": {"O–Mg–O": [177]}, "centre's_charge_e": {"intrinsic": 1.75, "Bader": 1.77}, "dipole_moment_D": 0.8, "highest_filled_level_eV": -7.14, "orbital_gap_eV": 5.99, "zero_point_energy_kJ_per_mol": 139.1, "entropy_at_298_K_J_per_mol_K": 342, "strongest_harmonic_infrared_bands_[cm⁻¹,km/mol]": [[161, 129], [208, 143], [1285, 388], [2968, 143], [3016, 136]], "atoms_Å": "Mg 0.000 0.000 0.000; O 0.201 1.011 -1.444; H 0.608 1.763 -1.853; C -0.460 -1.889 2.456; O -0.247 -1.053 1.384; H 0.346 -2.628 2.562; H -1.400 -2.449 2.356; H -0.515 -1.333 3.402"}}, {"species": "MeOH", "name": "methanol", "formula": "CH4O", "smiles": "CO", "spin": "singlet"}], "run_times": ["search over shapes, conformers and spins, with the learned potential OrbMol-v2, 4 runs (3 to 11 atoms): 13 to 57 s each on 4 vCPUs (AMD EPYC).", "PBE0-D3(BJ) relaxations and vibrations, in the DFT code, 4 runs (3 to 11 atoms): 7 to 84 s each on 4 vCPUs (AMD EPYC).", "single points in four functionals, with PBE0's charges and bond orders, in the DFT code, 5 runs (3 to 14 atoms): 13 to 103 s each on 4 vCPUs (AMD EPYC, Intel Xeon).", "CCSD(T) in a triple-zeta basis, and MP2 in a quadruple-zeta one, in the DFT code, 2 runs (8 to 11 atoms): 21 to 44 s each on 8 vCPUs (AMD EPYC).", "CCSD(T) in a triple-zeta basis, and MP2 in a quadruple-zeta one, in the DFT code, 2 runs (3 to 6 atoms): 3 to 5 s each on 4 vCPUs (AMD EPYC).", "search for the saddle point, with the learned potential OrbMol-v2 (14 atoms): 150 s on 4 vCPUs (AMD EPYC).", "PBE0-D3(BJ) saddle search and vibrations, in the DFT code (14 atoms): 103 s on 4 vCPUs (AMD EPYC).", "CCSD(T) in a triple-zeta basis, and MP2 in a quadruple-zeta one, in the DFT code (14 atoms): 86 s on 16 vCPUs (AMD EPYC)."]}